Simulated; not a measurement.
{"formula": "HfRh", "space_group": "Pm-3m", "property": "surface energy and work function", "of": {"face": "(1 1 1)", "termination": "half a plane of Rh, with Hf at 0.94 Å beneath it as cut"}, "method": {"name": "r²SCAN on a slab", "program": "dft", "known_error": "In our r²SCAN tests, work functions were 0.2 eV too low on average and up to 0.7 (37 faces of 16 crystals), and five elements' mean surface energies within 21% of measurement; compounds' are untested."}, "notes": ["The surface stress is rough: in our test on one face of a metal, it went from 0.8 to 1.9 N/m with the mesh and the thickness.", "The cut leaves half of one plane on each side, and a face that ends in a whole plane can have very different values.", "The cut breaks 32.7 Hf–Rh (2.82 Å), 16.4 Hf–Hf (3.25 Å) and 16.4 Rh–Rh (3.25 Å) bonds per nm², for the two new faces together.", "The slab is bare and stoichiometric. A learned potential (PET-OMat) chose its cut and starting positions, from which r²SCAN relaxed it, with its middle held. A reconstruction may have been missed, and no other thickness was tried.", "The values leave out spin–orbit coupling.", "The remaining notes are on the crystal's structure and ground state.", "A real form can lie above another if it is made at high pressure or temperature. DFT can also misrank two forms, as r²SCAN puts rutile above anatase, and hcp Co above bcc."], "values": {"surface_energy_J_per_m2": 1.91, "work_function_eV": 3.68, "tensile_surface_stress_averaged_over_directions_N_per_m": 2.4, "outer_atoms_move_out_from_slab_middle_A": {"Rh": -0.39}}, "structure": {"cell": {"a": 3.254}, "sites": [["Hf", "1a", 0, 0, 0], ["Rh", "1b", 0.5, 0.5, 0.5]], "relaxed_in": "r²SCAN", "starting_structure": "a measured one from the Crystallography Open Database", "slab": {"atoms": 32, "thickness_A": 15.0, "surface_cell": {"a": 4.6, "b": 7.97, "gamma": 90.0}}}, "ground_state": {"method": "r²SCAN", "program": "dft", "energy_above_hull_meV_per_atom": 71, "magnetic_order": "none"}, "notes_on_the_results": {"notes": ["Another cut of this face gives 1.97 J/m², as the mean of its two sides.", "Another cut of this face gives 1.84 J/m².", "The remaining notes are on the crystal's structure and ground state.", "The crystal lies 71 meV per atom above another structure of this formula, one built by analogy with a form of ZrRh, in space group Cmcm."]}, "run_times": {"this_property": ["The learned potential PET-OMat, first guess at the structure, which DFT may not use (2 atoms): 7 s on 4 vCPUs (Intel Xeon).", "The learned potential PET-OMat, screening and relaxations of candidate slabs, 3 runs (at most 112 atoms): from 27 s (1 face) to 79 s (7 faces) on 16 vCPUs, summing to 2.2 min.", "r²SCAN relaxation in a fixed cell (14 atoms, 96 k-points, cell with vacuum, 4 steps): 36 s on 4 vCPUs (AMD EPYC 9R45).", "r²SCAN relaxation in a fixed cell, 5 runs (cell with vacuum): from 10 s (10 atoms, 144 k-points, 4 steps) to 54 s (32 atoms, 40 k-points, 5 steps) on 16 vCPUs (AMD EPYC), summing to 2.5 min.", "r²SCAN single point, 8 runs: from 16 s (2 atoms, 5,780 k-points) to 90 s (4 atoms, 2,940 k-points) on 4 vCPUs (Intel Xeon), summing to 7.5 min.", "r²SCAN single point, 3 runs (cell with vacuum): from 15 s (20 atoms, 144 k-points) to 1.8 min (32 atoms, 84 k-points) on 16 vCPUs, summing to 2.8 min.", "Together these used 2.5 vCPU-hours.", "These runs were for 6 cuts of its faces together."]}}